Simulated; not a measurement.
{"formula": "RuPS", "space_group": "P2_1/c", "property": "self-trapping of a carrier as a small polaron", "of": {"carrier": "electron"}, "method": {"name": "r²SCAN supercell at one k-point, searched from several distortions in PBEsol, with the carrier's self-interaction avoided by taking its energy from an orbital of the distorted, neutral cell and its forces from a run with a twentieth of it, and corrected for the cell's size", "program": "VASP 6.6.1, with our DFT code for the permittivities, and pydefect 0.10.1 for the correction", "known_error": "In 34 cases in oxides and halides, of which only three were free holes, it agreed with measurement on whether a carrier traps itself."}, "caution": "Some of these results are doubtful; see the notes after them.", "values": {"trapping_energy_eV": null}, "structure": {"cell": {"a": 5.747, "b": 5.772, "c": 5.812, "beta": 110.7}, "sites": [["Ru", "4e", 0.226, 0.0023, 0.2073], ["P", "4e", 0.3489, 0.1216, 0.6278], ["S", "4e", 0.1646, 0.6211, 0.309]], "relaxed_in": "r²SCAN", "starting_structure": "a calculated one from the Materials Project"}, "ground_state": {"method": "r²SCAN", "program": "our DFT code", "energy_above_hull_meV_per_atom": 92, "magnetic_order": "none"}, "notes_on_the_results": {"notes": ["The supercell has 72 atoms, and its images lie 11.0 Å apart. In that cell, at one mean-value k-point, away from Γ, VASP relaxed two starting distortions with PBEsol. In r²SCAN, at that k-point, the undistorted cell's lowest empty orbital is 78% on Ru and 20% on S, counting only what lies within spheres about the atoms, which would miss much of it if it is s-like. The electron's level is the energy of the lowest empty orbital of the distorted, neutral cell.", "Self-trapping energy: not settled, since from one starting structure its level reached the other band edge, which a semilocal gap puts too near, and the method can't follow it there.", "No starting structure that finished left the electron localised.", "The remaining notes are on the crystal's structure and ground state.", "The crystal lies 92 meV per atom above another structure of this formula, one from our own calculations in space group P2_1/c too but with its atoms arranged differently.", "At its size, the gap in r²SCAN is typically 20 to 40% too narrow, by our tests, and can be under half the real one."]}, "run_times": {"this_property": ["Our DFT code, r²SCAN single point (12 atoms, 48 k-points): 8 s on 4 vCPUs (AMD EPYC).", "Our DFT code, r²SCAN DFPT Γ-point phonons, permittivity and Born charges with their ground state (12 atoms, 150 k-points, further k-points of its own for the field's response): 54 s on 16 vCPUs (AMD EPYC)."]}}